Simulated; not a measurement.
{"material": "amorphous Ti₄₈La₃₅Nb₁₇ oxide", "family": "optical oxide films and glasses", "design": {"base": "Ti", "second": "La", "second_percent": 35, "third": "Nb", "third_percent": 17, "fourth": null, "fourth_percent": 0}, "nominal_atomic_percent": {"La": 12.03, "Nb": 5.84, "O": 65.64, "Ti": 16.49}, "method": "One cell of this glass, which learned potentials quenched from the melt and DFT then relaxed. One cell's values scatter about the glass's. Springs kept the hot anions from pairing. So fast a quench leaves more disorder than a real glass has, and the composition may really crystallise or unmix. VASP then calculated the cells in r²SCAN+rVV10 at one k-point, without spin. A cell counts as relaxed if no force is over 0.15 eV/Å. A learned potential proposes how the ions follow a strain or a field, and directions in which it slides are pinned. That can leave one cell's modulus a fifth too high. The moduli are Voigt's averages, an upper bound. Neighbours are counted within 1.32 times the cation's usual distance to its three nearest anions, and their means are over the cations. The mean bond length averages each kind of bond's median. The formation energy is from the elements' crystals and molecules, whose runs had their own cutoff and k-meshes, with no correction. The electrons' responses are plain r²SCAN's. The spectrum is of independent electrons on a finer mesh, with the empty bands raised by HSE06's shift. Tauc's line is fitted where α is 30,000 to 200,000 per cm, and no gap is given where it ends well below the cells' lowest transitions. The index is at 633 nm, from ε∞ in a finite field, with that spectrum's dispersion.", "check_against_measurements": {"summary": "Against measurements on dense films and bulk glasses of oxides and oxynitrides, this method's mean error, and its root-mean-square error in a change, were: density 1% low and 5% (45 cases); Young's modulus 18% low and 21% (29 cases); index 1% high and 3% (34 cases); dielectric constant κ 3% low and 37% (76 cases); Tauc gap 13% low and 23% (31 cases, and 1 with no value). Over amorphous materials of all sorts, they were 1% high and 2% for 50 bond lengths, and 1% high and 13% for 53 coordination numbers. No formation energy or thermal conductivity was compared.", "properties": {"density": {"bar": "met", "least_change_taken_as_resolved": "12%"}, "Young's modulus": {"bar": "missed, with an error in a change of 21% (23% among films), against a bar of 11% and 64% for predicting no change", "least_change_taken_as_resolved": "26%"}, "refractive index": {"bar": "missed, with an error in a change of 4.1% among films, against a bar of 3.5% and 19% for predicting no change", "least_change_taken_as_resolved": "7%"}, "dielectric constant κ": {"bar": "missed, with an error in a change of 37% (45% among films), against a bar of 15% and 90% for predicting no change", "least_change_taken_as_resolved": "57%"}, "Tauc gap": {"bar": "missed, with an error in a change of 23%, against a bar of 9% and 39% for predicting no change", "least_change_taken_as_resolved": "26%"}, "mean bond length": {"bar": "missed, with an error in a change of 2.7% among films, against a bar of 2% and 22% for predicting no change", "least_change_taken_as_resolved": "4%"}, "mean coordination number": {"bar": "missed, with an error in a change of 13% (15% among films), against a bar of 10% and 69% for predicting no change", "least_change_taken_as_resolved": "17%"}}}, "known_limit": "In the comparison with measurements, five of nine films with much La or Zr had a calculated κ of 1.6 to 1.8 times the measured one, though two of LaLuO₃ had a third too little. So a rise in κ that comes from adding either may not be real.", "atoms_in_the_cell": {"La": 12, "Nb": 6, "O": 67, "Ti": 17}, "density_g_per_cm3": 5.173, "youngs_modulus_gpa": 117.187, "mean_coordination": 6.371, "mean_bond_length_angstrom": 2.2, "formation_energy_ev_per_atom": -3.438, "static_dielectric_constant": 28.637, "refractive_index": 2.26, "tauc_gap_ev": 4.165, "bulk_modulus_gpa": 102.675, "shear_modulus_gpa": 44.735, "electronic_dielectric_constant": 4.859, "hse06_gap_between_levels_at_gamma_ev": 4.182, "failures": [], "structure_from_the_learned_potential": {"cubic_cell_side_angstrom": 11.002, "positions_angstrom": {"La": [[6.337, 6.672, 3.584], [8.767, 3.994, 1.523], [1.627, 0.281, 10.189], [3.07, 6.731, 6.374], [8.06, 8.603, 9.545], [1.524, 0.177, 5.353], [3.767, 8.315, 10.972], [3.902, 1.141, 2.005], [7.931, 5.667, 7.165], [2.194, 4.274, 0.032], [9.831, 3.119, 5.097], [10.355, 7.342, 5.089]], "Nb": [[5.589, 4.469, 0.048], [9.163, 7.491, 1.693], [1.672, 3.423, 7.531], [10.292, 5.271, 9.684], [5.077, 3.86, 6.593], [9.396, 11.001, 0.651]], "O": [[0.07, 4.047, 8.266], [10.277, 9.781, 5.271], [4.42, 2.907, 3.572], [7.508, 8.245, 2.059], [3.621, 2.479, 6.945], [3.816, 6.987, 3.795], [3.115, 9.242, 6.148], [4.2, 5.796, 10.424], [9.584, 9.044, 0.364], [4.186, 1.094, 10.475], [1.993, 7.461, 1.51], [2.524, 4.944, 7.855], [10.28, 9.401, 8.497], [6.025, 7.66, 10.392], [8.854, 6.096, 2.942], [5.341, 8.13, 5.471], [0.238, 10.721, 1.517], [3.573, 4.518, 5.396], [6.048, 1.247, 8.61], [7.393, 9.859, 4.559], [8.496, 1.083, 5.627], [7.887, 7.389, 5.431], [1.335, 6.292, 4.562], [9.599, 6.831, 8.644], [5.967, 1.9, 5.8], [10.305, 0.535, 9.926], [6.163, 0.932, 3.141], [1.975, 9.137, 3.719], [5.173, 5.622, 7.231], [0.934, 7.601, 7.076], [6.399, 5.181, 1.546], [5.249, 9.845, 9.439], [10.783, 3.458, 2.926], [6.142, 4.405, 5.037], [6.618, 5.266, 9.476], [6.833, 2.904, 10.848], [8.548, 10.678, 2.448], [2.683, 10.058, 1.15], [4.231, 3.433, 0.769], [9.128, 6.314, 0.201], [7.906, 3.079, 3.534], [0.226, 0.901, 7.299], [3.197, 0.087, 8.164], [1.308, 3.088, 5.66], [8.071, 10.151, 7.396], [1.739, 8.933, 9.693], [3.778, 10.907, 4.213], [2.025, 1.812, 3.512], [5.271, 8.964, 3.035], [6.763, 7.686, 7.825], [10.644, 8.175, 2.695], [0.912, 6.293, 9.726], [7.798, 10.889, 10.562], [4.927, 3.485, 8.878], [8.445, 1.55, 8.216], [9.674, 5.23, 5.827], [6.994, 3.558, 7.327], [2.255, 2.487, 9.18], [9.712, 1.788, 1.245], [5.676, 10.352, 6.785], [10.59, 0.979, 3.929], [10.848, 4.341, 0.212], [4.001, 7.867, 8.403], [8.789, 4.052, 9.338], [2.451, 4.655, 2.635], [1.647, 2.043, 0.945], [5.668, 10.549, 1.07]], "Ti": [[1.27, 9.184, 2.069], [0.482, 7.96, 8.743], [6.88, 8.786, 6.156], [6.668, 10.199, 2.727], [3.934, 9.185, 4.332], [9.832, 0.172, 8.124], [9.138, 10.833, 4.417], [0.369, 1.88, 2.321], [6.257, 2.57, 4.129], [7.081, 0.729, 6.979], [5.458, 6.671, 9.01], [4.187, 9.691, 7.675], [7.382, 2.936, 9.008], [4.122, 1.905, 8.728], [5.867, 0.191, 10.36], [2.745, 3.499, 4.091], [2.289, 6.445, 3.084]]}}, "structure_relaxed_by_dft": {"cubic_cell_side_angstrom": 10.968, "positions_angstrom": {"La": [[6.323, 6.632, 3.619], [8.751, 3.989, 1.541], [1.599, 0.28, 10.157], [3.063, 6.702, 6.342], [8.024, 8.606, 9.503], [1.541, 0.185, 5.363], [3.821, 8.336, 10.967], [3.889, 1.141, 1.98], [7.885, 5.647, 7.138], [2.178, 4.3, 0.016], [9.811, 3.106, 5.105], [10.334, 7.312, 5.07]], "Nb": [[5.571, 4.467, 0.09], [9.118, 7.476, 1.684], [1.648, 3.371, 7.508], [10.232, 5.27, 9.642], [5.021, 3.831, 6.579], [9.379, 0.003, 0.666]], "O": [[0.077, 4.037, 8.237], [10.251, 9.751, 5.271], [4.412, 2.916, 3.529], [7.471, 8.244, 2.069], [3.594, 2.402, 6.908], [3.813, 6.937, 3.807], [3.086, 9.214, 6.136], [4.181, 5.792, 10.423], [9.568, 9.009, 0.344], [4.171, 1.063, 10.441], [2.024, 7.441, 1.502], [2.56, 4.871, 7.821], [10.274, 9.405, 8.463], [6.037, 7.61, 10.361], [8.831, 6.087, 2.946], [5.311, 8.114, 5.481], [0.244, 10.696, 1.498], [3.55, 4.48, 5.379], [6.036, 1.234, 8.594], [7.353, 9.854, 4.55], [8.497, 1.077, 5.636], [7.874, 7.392, 5.413], [1.338, 6.244, 4.537], [9.55, 6.835, 8.62], [5.928, 1.895, 5.772], [10.245, 0.553, 9.903], [6.148, 0.938, 3.09], [1.966, 9.138, 3.713], [5.159, 5.606, 7.205], [0.942, 7.583, 7.053], [6.358, 5.151, 1.607], [5.264, 9.807, 9.382], [10.78, 3.47, 2.942], [6.103, 4.394, 5.009], [6.563, 5.212, 9.448], [6.822, 2.922, 10.833], [8.519, 10.654, 2.443], [2.676, 10.043, 1.153], [4.212, 3.393, 0.727], [9.073, 6.289, 0.197], [7.895, 3.07, 3.54], [0.265, 0.956, 7.314], [3.182, 0.073, 8.146], [1.308, 3.044, 5.629], [8.022, 10.118, 7.368], [1.757, 8.899, 9.67], [3.793, 10.889, 4.224], [2.034, 1.789, 3.489], [5.242, 8.919, 3.037], [6.722, 7.672, 7.794], [10.624, 8.142, 2.67], [0.907, 6.267, 9.679], [7.763, 10.862, 10.561], [4.939, 3.443, 8.763], [8.404, 1.552, 8.198], [9.643, 5.221, 5.823], [6.98, 3.535, 7.266], [2.271, 2.476, 9.17], [9.684, 1.799, 1.258], [5.638, 10.339, 6.758], [10.563, 0.977, 3.914], [10.79, 4.335, 0.202], [3.985, 7.828, 8.376], [8.742, 4.072, 9.229], [2.466, 4.63, 2.586], [1.632, 2.051, 0.933], [5.605, 10.442, 1.055]], "Ti": [[1.282, 9.155, 2.059], [0.491, 7.948, 8.718], [6.865, 8.769, 6.153], [6.639, 10.152, 2.716], [3.92, 9.167, 4.334], [9.804, 0.209, 8.092], [9.117, 10.804, 4.409], [0.374, 1.886, 2.317], [6.234, 2.572, 4.099], [7.038, 0.743, 6.956], [5.425, 6.637, 8.977], [4.172, 9.639, 7.65], [7.315, 2.953, 8.974], [4.087, 1.856, 8.692], [5.856, 0.178, 10.335], [2.732, 3.473, 4.054], [2.298, 6.405, 3.061]]}}, "run_times": ["melt and quench on the learned potential PET-MAD-S 1.6 (with VASP's single points, to correct its pressure), 6 runs (99 to 102 atoms): 5,845 to 15,187 s each on 4 vCPUs (AMD EPYC, Intel Xeon).", "r²SCAN+rVV10 relaxation in VASP, 6 runs (99 to 102 atoms): 538 to 2,567 s each on 16 vCPUs (AMD EPYC, Intel Xeon).", "r²SCAN response to a field in VASP, 4 runs (99 to 102 atoms): 1,994 to 4,393 s each on 16 vCPUs (AMD EPYC, Intel Xeon).", "r²SCAN+rVV10 force constants in VASP, 4 runs (99 to 102 atoms): 946 to 2,299 s each on 16 vCPUs (AMD EPYC, Intel Xeon).", "r²SCAN+rVV10 elastic constants in VASP, 6 runs (99 to 102 atoms): 1,348 to 2,733 s each on 16 vCPUs (AMD EPYC, Intel Xeon).", "HSE06 levels in VASP, 4 runs (99 to 102 atoms): 343 to 694 s each on 16 vCPUs (AMD EPYC, Intel Xeon).", "r²SCAN optical spectrum in VASP, 4 runs (99 to 102 atoms): 1,029 to 1,647 s each on 16 vCPUs (AMD EPYC, Intel Xeon).", "r²SCAN response to a field in VASP (again, by damped steps, as the Born charges had missed their sum rule) (102 atoms): 2,708 s on 16 vCPUs (Intel Xeon)."]}